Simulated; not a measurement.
{"formula": "NiSeO2", "space_group": "C2", "property": "a calculation that gave no result", "of": {"calculation": "a fit to the energies of spin orders", "settings": {"transition": "Néel"}}, "method": {"name": "a fit to the energies of spin orders, for the crystal as relaxed in r²SCAN+U+rVV10 (U = 2.4 eV on Ni)", "program": "The DFT code for the ground state"}, "notes": ["The remaining notes are on the crystal's structure and ground state.", "In our tests on oxides of divalent Mn or Ni, the gap in r²SCAN with a U was mostly too narrow, by up to 1.8 eV.", "r²SCAN+U+rVV10 can choose the wrong magnetic order, or give one to a crystal that really has none."], "structure": {"cell": {"a": 11.923, "b": 4.365, "c": 4.9, "beta": 113.22}, "sites": [["Ni", "2a", 0, 0, 0], ["Ni", "2b", 0, 0.3755, 0.5], ["Se", "4c", 0.1518, 0.7271, 0.6578], ["O", "4c", 0.1, 0.0694, 0.7664], ["O", "4c", 0.1431, 0.8248, 0.3095]], "relaxed_in": "r²SCAN+U+rVV10 (U = 2.4 eV on Ni)", "starting_structure": "a calculated one from the Alexandria database"}, "ground_state": {"method": "r²SCAN+U+rVV10", "program": "dft", "energy_above_hull_meV_per_atom": 392, "magnetic_order": "antiferromagnetic"}, "notes_on_the_results": {"notes": ["The calculation in r²SCAN+U+rVV10 (U = 2.4 eV on Ni) gave no ordering temperature. The couplings were to be fitted to the energies of collinear orders. 15 runs were made, in cells of up to 32 atoms, of which 8 are left out, for moments that changed their sizes or directions. The k-meshes have 24 to 100 points. That leaves too few to fix the couplings, so there are no values. Spins that turn over or change size with their order don't follow a Heisenberg model."]}, "run_times": {"this_calculation": ["r²SCAN+U+rVV10 single point, 13 runs (spin-polarised): from 11 s to 63 s (both of those: 16 atoms, 48 k-points) on 16 vCPUs (Intel Xeon), summing to 6.5 min.", "r²SCAN+U+rVV10 single point, 2 runs (8 atoms, 100 k-points, spin-polarised): 20 to 41 s each on 4 vCPUs (Intel Xeon).", "Together these used 1.8 vCPU-hours."]}}